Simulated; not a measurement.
{"formula": "La2NiTiO6", "space_group": "R-3", "property": "band gap", "method": {"name": "HSE06, without phonons or spin–orbit coupling", "program": "dft", "known_error": "In our tests on 44 magnetic insulators of 3d metals, HSE06 missed the measured gap, mostly an edge of absorption, by 0.7 eV on average, and was usually too wide."}, "notes": ["Whether the gap is direct is judged in the zone of the magnetic cell, which is twice as large as the crystal's primitive cell and folds its bands.", "Excitations within a partly filled d shell can absorb light far below this gap.", "The remaining notes are on the crystal's structure and ground state.", "r²SCAN+U can choose the wrong magnetic order, or give one to a crystal that really has none."], "caution": "The crystal's structure or ground state is in some doubt; see the notes after the results.", "structure": {"cell": {"a": 5.596, "c": 13.395}, "sites": [["La", "6c", 0, 0, 0.2493], ["Ni", "3a", 0, 0, 0], ["Ti", "3b", 0, 0, 0.5], ["O", "18f", 0.0106, 0.4341, 0.2488]], "relaxed_in": "r²SCAN+U (U = 2.4 eV on Ni and 1.4 eV on Ti)", "starting_structure": "a calculated one from the Alexandria database"}, "values": {"band_gap_eV": 4.55, "gap_type": "direct", "least_direct_gap_eV": 4.55, "sizes_of_the_largest_moments_within_atomic_spheres_μB": {"Ni": 1.71}}, "measured": ["Measured on La2TiNiO6 (P21/c): ordered moment 2.05 μB (for Ni, 1.5 K, neutron powder diffraction)."], "ground_state": {"method": "r²SCAN+U", "program": "dft", "energy_above_hull_meV_per_atom": 7, "band_gap_eV": 3.47, "magnetic_order": "antiferromagnetic"}, "notes_on_the_results": {"notes": ["The remaining notes are on the crystal's structure and ground state.", "The crystal lies 7 meV per atom above another structure of this formula, one from the Materials Project in space group P2_1/c."]}, "run_times": {"this_property": ["HSE06 single point with band energies (20 atoms, 24 k-points, bands at 5 k-points, spin-polarised): 69 s on 16 vCPUs (AMD EPYC)."]}}